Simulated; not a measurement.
{"formula": "CuSnF5", "space_group": "C2/c", "property": "lattice thermal conductivity", "of": {"temperature_K": 600}, "method": {"name": "the phonons' Boltzmann equation by relaxation times, with three-phonon and isotope scattering but none by electrons, and wave-like tunnelling between branches, on forces from r²SCAN", "program": "The DFT code and phono3py 4.13, with our own scripts for the force constants", "known_error": "In our tests near 300 K, some in PBEsol, crystals that were too anharmonic for this method or had imaginary modes came out at 0.3 to 4 times the measured value."}, "notes": ["The crystal is taken as perfectly ordered, and any mixing of its elements on one kind of site, as in a solid solution, would usually lower the conductivity, and greatly if their masses differ widely.", "In r²SCAN the crystal has no gap, or one of under 0.1 eV. Heat that electrons carry, which is most of a good metal's, is left out, and so is their scattering of phonons. In our test, InAs, InSb and black phosphorus, whose calculated gaps are under 0.1 eV, came within 13% of their measured conductivities. Cu, TiC and θ-TaN came within 15% of the lattice's part in published calculations that have that scattering, but W was 4 times as high. Al was about 2 to 3.5 times as high as published even without it. TiN, HfN, TaC and NbC, which were checked for their high values, were 4 to 9 times as high as published lattice parts.", "An element's sites are numbered in the order in which the structure lists them.", "The supercells' electrons are smeared by 0.2 eV, which weakens any anomaly that comes from the Fermi surface.", "Wavevectors q are in the reciprocal axes of the conventional cell.", "The values leave out spin–orbit coupling.", "The remaining notes are on the crystal's structure and ground state.", "r²SCAN puts Cu's and Ag's filled d levels too high, so such a compound's gap is typically 1 to 2 eV too narrow, and can close."], "caution": "Some of these results are doubtful; see the notes after them.", "structure": {"cell": {"a": 8.682, "b": 6.69, "c": 8.032, "beta": 117.47}, "sites": [["Cu", "4e", 0, 0.503, 0.25], ["Sn", "4a", 0, 0, 0], ["F", "4e", 0, 0.9272, 0.25], ["F", "8f", 0.0408, 0.2813, 0.4671], ["F", "8f", 0.2479, 0.4447, 0.8627]], "relaxed_in": "r²SCAN", "starting_structure": "a calculated one from the Alexandria database"}, "values": {"conductivity_W_per_m_K": null}, "ground_state": {"method": "r²SCAN", "program": "dft", "energy_above_hull_meV_per_atom": 95, "magnetic_order": "none"}, "notes_on_the_results": {"notes": ["The conductivity isn't settled, since the fitted force constants give imaginary phonons, among them one of 24i cm⁻¹ at q = (3/5, 2/7, −1/7) (in the Brillouin zone of C2/c), with 80% of its kinetic energy on F (44% on F3 and 22% on F1) and 11% on Cu, so the crystal may be unstable at 0 K in this method, though the error from the fit or the k-points can be as large in a soft mode.", "With the imaginary modes simply left out, phono3py gives 0.81 W/(m K) at 600 K, as a mean over directions, with principal values from 0.68 to 1.0. That is by relaxation times and tunnelling, and without four-phonon scattering. It may be far off, and counts as no value. In our test in DFT, five real crystals with modes of up to 110i cm⁻¹ came out at 0.3 to 1.9 times their measured conductivities.", "Its harmonic spectrum, by frozen waves, leaves it unsettled whether any mode is imaginary. The lowest came out at 17i cm⁻¹ at q = (3/5, 1/5, −1/5)."]}, "run_times": {"this_property": ["Drawing of randomly displaced supercells: 1 s on 4 vCPUs (AMD EPYC).", "r²SCAN single point, 104 runs: from 14 s (42 atoms, 36 k-points) to 88 s (70 atoms, 60 k-points) on 16 vCPUs (AMD EPYC), summing to 56 min.", "phono3py, harmonic phonons, after a fit of force constants to given forces (14 atoms, 490 q-points): 74 s on 16 vCPUs (AMD EPYC).", "phono3py, phonon Boltzmann transport by relaxation times with three-phonon scattering, after a fit of force constants to given forces (14 atoms, 490 q-points): 3.2 min on 16 vCPUs (AMD EPYC).", "Together these used 16 vCPU-hours."]}}